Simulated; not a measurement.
{"formula": "TlCeNbO5", "space_group": "C2/c", "property": "effective masses", "method": {"name": "r²SCAN without spin–orbit coupling or phonons, as the bare bands' conductivity masses, averaged over each edge's carriers at 300 K", "program": "The DFT code and BoltzTraP2 26.3.1"}, "notes": ["A carrier's mass is the harmonic mean over directions.", "The distance to the next band is the least at one k-point, among the states within 0.1 eV of the edge.", "Spin–orbit coupling on its heavy atoms can change the masses markedly.", "Values are capped at 50 mₑ. A heavier mass is only rough, and the interpolation's noise can make it far too light.", "Coordinates of k are in the reciprocal axes of the conventional cell.", "The remaining notes are on the crystal's structure and ground state.", "The gap in r²SCAN is typically 20 to 30% too narrow, by our tests.", "With spin–orbit coupling a gap in r²SCAN is usually too narrow, so it needn't be nearer the real one than the gap without."], "caution": "Some of these results are doubtful; see the notes after them.", "structure": {"cell": {"a": 7.721, "b": 10.345, "c": 8.082, "beta": 114.99}, "sites": [["Tl", "4e", 0, 0.3198, 0.25], ["Ce", "4a", 0, 0, 0], ["Nb", "4e", 0, 0.6878, 0.25], ["O", "4e", 0, 0.0655, 0.25], ["O", "8f", 0.091, 0.2076, 0.6162], ["O", "8f", 0.1933, 0.4168, 0.9056]], "relaxed_in": "r²SCAN", "starting_structure": "a calculated one from the Alexandria database"}, "values": {"electron_mass_mₑ": "over 50", "electron_masses_by_direction_mₑ": {"at 11° from c": "over 50", "at 11° from the normal to the bc plane": "over 50", "along b": "over 50"}, "electron_density_of_states_mass_mₑ": 49, "effective_density_of_conduction_states_at_300_K_per_cm3": 8.7e+21, "conduction_bottom_at": "Γ", "distance_to_the_next_conduction_band_eV": 0.0, "hole_mass_mₑ": 2.8, "hole_masses_by_direction_mₑ": {"at 4° from the normal to the bc plane": 2.0, "along b": 2.5, "at 4° from c": 5.5}, "hole_density_of_states_mass_mₑ": 8.2, "effective_density_of_valence_states_at_300_K_per_cm3": 5.9e+20, "valence_top_at": "near k = (0.41, 0.38, 0.31)", "distance_to_the_next_valence_band_eV": 0.13}, "ground_state": {"method": "r²SCAN", "program": "dft", "energy_above_hull_meV_per_atom": 101, "magnetic_order": "none"}, "notes_on_the_results": {"notes": ["Electrons, whose edge lies at Γ: 670 mₑ at 11° from c, 1500 at 11° from the normal to the bc plane and 1600 along b, with a harmonic mean of 1100. Their density-of-states mass, with all bands and valleys, is 49.2 mₑ. At the edge's own wavevector, the next band lies 0.02 eV higher. Among the states within 0.1 eV of the edge, that vertical distance falls to zero.", "The conduction band may be cerium's 4f, which r²SCAN misplaces.", "A check of the slopes at some points suggests that the interpolation makes the electrons about 12% too heavy."], "on_the_method": {"known_error": "We have no test on bands as narrow as its electrons', whose masses depend strongly on the functional, and whose real carriers often hop as small polarons."}}, "run_times": {"this_property": ["r²SCAN single point with band energies, 5 runs (16 atoms, 36 k-points): from 11 s (bands at 54 k-points) to 40 s (bands at 320 k-points) on 16 vCPUs (Intel Xeon), summing to 2.0 min.", "r²SCAN single point with band energies (16 atoms, 36 k-points, bands at 1 k-point): 11 s on 4 vCPUs (Intel Xeon).", "BoltzTraP2, band interpolation and Boltzmann transport (16 atoms, 14 bands, 572 irreducible k-points): 6 s on 4 vCPUs (AMD EPYC).", "Together these used 34 vCPU-minutes."]}}